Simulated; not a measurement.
{"formula": "TlCoSbCl6", "space_group": "P312", "property": "electric field gradients and quadrupole couplings", "method": {"name": "r²SCAN+U+rVV10 (U = 2.3 eV on Co)", "program": "dft", "known_error": "In our tests on 74 crystals, none a known magnet or with a U, 83 quadrupole couplings lay typically 10% from the measured ones, but small ones can be far off, and in four salts with nearly degenerate d orbitals Fe's Mössbauer splittings were mostly 1.6 to 3 times too large."}, "notes": ["The gradients are for atoms at rest. Vzz is the tensor's principal value of largest size. A coupling is the size of eQVzz/h, for the isotope's tabulated quadrupole moment Q (Stone, IAEA, INDC(NDS)-0833, 2021).", "Spin–orbit coupling is left out, which can move the gradients at and beside Tl and Sb. In our tests it moved some heavy elements' by next to nothing, and Bi's in Bi₂Se₃ by over half.", "We haven't compared a gradient at Tl with measurement, so the known error doesn't cover it.", "The gradients are those of the magnetic state, whose order, uneven filling of the orbitals or slight distortion can give a site a gradient or an asymmetry that the structure's symmetry forbids. Where it makes a site's atoms differ, the largest is given. An NQR line leaves out the hyperfine field of that order, which would split it.", "The remaining notes are on the crystal's structure and ground state.", "In our tests on five chlorides and bromides, the gap in r²SCAN with a U was up to 1.5 eV too narrow.", "r²SCAN+U+rVV10 can choose the wrong magnetic order, or give one to a crystal that really has none."], "caution": "The crystal's structure or ground state is in some doubt; see the notes after the results.", "structure": {"cell": {"a": 6.645, "c": 6.861}, "sites": [["Tl", "1a", 0, 0, 0], ["Co", "1d", "1/3", "2/3", 0.5], ["Sb", "1f", "2/3", "1/3", 0.5], ["Cl", "6l", 0.0227, 0.3772, 0.7099]], "relaxed_in": "r²SCAN+U+rVV10 (U = 2.3 eV on Co)", "starting_structure": "a calculated one from the Alexandria database"}, "values": {"sites": {"Tl": {"Vzz_1e21_V_per_m2": -4.6, "asymmetry": 0.0}, "Co": {"Vzz_1e21_V_per_m2": 8.43, "asymmetry": 0.0, "isotope": "59Co", "quadrupole_coupling_size_MHz": 85.6, "highest_NQR_line_MHz": 18.3}, "Sb": {"Vzz_1e21_V_per_m2": 1.48, "asymmetry": 0.0, "isotope": "121Sb", "quadrupole_coupling_size_MHz": 19.4, "highest_NQR_line_MHz": 5.81}, "Cl": {"Vzz_1e21_V_per_m2": -9.68, "asymmetry": 0.59, "Vzz_axis": "at 90° to its shortest bond (to Co)", "isotope": "35Cl", "quadrupole_coupling_size_MHz": 19.1, "highest_NQR_line_MHz": 10.1}}}, "ground_state": {"method": "r²SCAN+U+rVV10", "program": "dft", "energy_above_hull_meV_per_atom": 60, "magnetic_order": "ferromagnetic", "kind_of_order_is_decided_in_this_method": false}, "notes_on_the_results": {"notes": ["By Löwdin's projections, Cl's p orbital along the axis of Vzz holds 1.94 electrons, and the two across it 1.77 each on average. These counts move charge from anions to cations, so they compare only between sites with like neighbours, and to about 0.03 electron. In our tests an imbalance of under 0.2 electron followed the gradient poorly.", "The remaining notes are on the crystal's structure and ground state.", "The magnetic order is undecided, since the lowest states are too close to rank with confidence.", "The gap depends on the order: in r²SCAN+U+rVV10 and on the same k-points, another state, with opposed spins and no net moment, has a gap that is 0.06 eV wider.", "The electrons with a U may settle in several states, and this is the lowest that a search found in this cell."]}, "run_times": {"this_property": ["r²SCAN+U+rVV10 single point with electric field gradients (9 atoms, 192 k-points, spin-polarised): 25 s on 16 vCPUs (Intel Xeon).", "r²SCAN+U+rVV10 single point (9 atoms, 192 k-points, spin-polarised): 26 s on 16 vCPUs (Intel Xeon).", "Together these used 14 vCPU-minutes."]}}